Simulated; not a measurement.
{"title": "H(g) + Cl* → HCl(g), at a surface Si atom on Cl-covered Si(110)", "sort": "abstraction by a radical", "process": "epitaxy on Si from the vapour, or its doping, pretreatment or contamination", "equation": "H(g) + Cl* → HCl(g)", "surface": "Cl-covered Si(110): unreconstructed. Each dangling bond bears Cl. That layer is crowded, so taking an atom from it also relieves strain. The site is a surface Si atom. In the equation, * marks a group on the surface.", "molecules": ["atomic hydrogen"], "series": [{"series": "abstraction by a radical, as the face changes (reaction: H(g) + Cl* → HCl(g); crystal: Si; cover of the other sites: Cl)", "what_changes": "the face", "here": "(110), at a surface Si atom"}, {"series": "abstraction by a radical, as the reaction changes (crystal: Si; face: (110); cover of the other sites: Cl; at a surface Si atom)", "what_changes": "the reaction", "here": "H(g) + Cl* → HCl(g)"}, {"series": "abstraction by a radical, as the crystal changes (reaction: H(g) + Cl* → HCl(g); face: (110); cover of the other sites: Cl)", "what_changes": "the crystal", "here": "Si, at a surface Si atom"}], "method": {"slab": "The slab has 5 atomic layers, and was built at the bulk's r²SCAN+rVV10 lattice constants. Its lowest layer is held, as is the underside's ending of H. The top's reconstruction and cover were chosen, and weren't tested against others. For this record DFT relaxed all but the 24 held atoms of the slab's 84 (Si₆₀H₁₂Cl₁₂), in a periodic cell of 11.53 by 10.87 Å at 90° (1.25 nm²) that is 25 Å high.", "dft": "Plane-wave PAW DFT in our DFT code, with a cutoff of 510 eV (around which the plane waves fade out), a 2×2 mesh of k-points shifted from Γ by 0.5 and 0.5 of a step, Gaussian smearing of 0.02 eV and a dipole correction. Each gas is one molecule in a box, at the same cutoff. Structures were converged on r²SCAN+rVV10's own forces, to 0.03 eV/Å unless a doubt says otherwise, by our optimiser, in which a learned potential only chooses the next point. Each energy is then a single point with a search for lower electronic states, magnetic ones included. The values in HSE06-D3(BJ), rev-vdW-DF2 and RPBE are such single points on r²SCAN+rVV10's structures, and not those methods' own minima or saddles. RPBE has no dispersion term, so can put a state that dispersion binds, as it does a large adsorbed molecule, far too high.", "search": "Paths were searched with the potential PET-MAD (PET-MAD-S 1.6, learned from r²SCAN without spin), with D3(BJ) added. From 1 choice of reacting atoms it relaxed 295 poses with the bonds half made, tried to climb from 16 of them to saddles, and drove the bonds from 78 other starts, and found 2 paths, repeats included. One of the lowest paths was then tried in DFT. Each saddle has a negative curvature in DFT, and was followed down on both sides. A lower path, or another reaction altogether, may exist. Any barrier between the gas and the path's start wasn't searched for in DFT.", "clusters": "A value “on a cluster” is the slab's in HSE06-D3(BJ), plus the named method's less HSE06-D3(BJ)'s on H10ClSi4, which is cut from each structure around the reacting atoms, with H on its 9 cut bonds. A gas is its own cluster. Those runs are our DFT code's, all-electron and scalar-relativistic, with the functionals in x2c-TZVPPall with added diffuse functions, and with no counterpoise correction. CCSD(T) is on restricted Hartree–Fock orbitals, with a frozen core and frozen natural orbitals, in x2c-TZVPPall, and MP2 adds the step to x2c-QZVPPall with diffuse functions, without extrapolating. Whatever the cluster leaves out, such as most of a molecule's binding by dispersion, stays the hybrid's. As a test of the cut, the change from r²SCAN+rVV10 to HSE06-D3(BJ) in the barrier differs by 0.01 eV between cluster and slab, or 8% of that value.", "zero_point_terms": "They are harmonic, from the vibrations of 6 atoms at and around the reacting bonds, with all the others held. Each is for r²SCAN+rVV10's own states, and needn't suit a method whose value is between others.", "warnings": "The optimiser's points go through the program's interface for dynamics, which can warn of a trajectory's energy whenever the search jumps to an unrelated structure. A real change of electronic state at a given structure shows against its single point, and is then listed as a doubt."}, "known_errors": ["This sort of step missed our check against measurements. Against 3 measured activation energies for an H atom to take hydrogen from silicon or diamond, with zero-point terms added and the lowest of our mechanisms for each, r²SCAN+rVV10 was off by 0.15 eV on average (131% of their mean size), and too low in each. Most of that error is diamond's, as silicon has almost no barrier.", "In 94 random steps of this kind, a second search with two to four times the tries found a path more than 0.1 eV lower, or one with no barrier, in 6, where barriers averaged 1.0 eV. Six slower ones hadn't ended, and neither search can find a mechanism that wasn't among its routes.", "On our structures, mostly of non-metals, VASP's single points repeated 133 of r²SCAN+rVV10's barriers to 0.008 eV on average (1% of their mean size), and 159 reaction energies to 0.012 eV (1%). A finer k-mesh moved such values by under 0.01 eV on average (under 1%), and by 0.17 eV at most.", "Energies are electronic ones, extrapolated to no smearing, with no zero-point, thermal or entropy terms and no spin–orbit coupling. They hold for this slab and coverage, and the slab's size wasn't varied for this case."], "reacting_bonds": {"site_and_mechanism": "the radical bonds to the Cl atom", "bonds_to_form": ["H85–Cl83"], "bonds_to_break": ["Si5–Cl83"]}, "outcome": "One saddle was found on the path. The path's largest rise is from the path's end to the products apart.", "values": [{"quantity": "barrier", "definition": "The energy of the saddle less that of intermediate 1.", "eV": {"r²SCAN+rVV10": 0.16, "CCSD(T) on a cluster": 0.43, "HSE06-D3(BJ)": 0.31, "rev-vdW-DF2": 0.07, "RPBE": 0.15, "ωB97M-V on a cluster": 0.44}, "agreement": "The slab's 3 methods with dispersion span 0.24 eV, or 150% of r²SCAN+rVV10's value.", "zero_point_term_to_add_eV": {"r²SCAN+rVV10": -0.01}}, {"quantity": "saddle's energy from the gas", "definition": "The energy of the saddle less that of the reactants apart. It's negative where the saddle lies below the gas's level.", "eV": {"r²SCAN+rVV10": 0.09, "CCSD(T) on a cluster": 0.44, "HSE06-D3(BJ)": 0.3, "rev-vdW-DF2": -0.01, "RPBE": 0.23, "ωB97M-V on a cluster": 0.47}, "agreement": "The slab's 3 methods with dispersion lie on both sides of zero, and span 0.31 eV. RPBE, without dispersion, has the same sign as r²SCAN+rVV10.", "zero_point_term_to_add_eV": {"r²SCAN+rVV10": 0.02}}, {"quantity": "reverse barrier", "definition": "The energy of the saddle less that of the path's end.", "eV": {"r²SCAN+rVV10": 1.25, "CCSD(T) on a cluster": 1.54, "HSE06-D3(BJ)": 1.4, "rev-vdW-DF2": 1.29, "RPBE": 1.61, "ωB97M-V on a cluster": 1.51}, "agreement": "The slab's 3 methods with dispersion span 0.15 eV, or 12% of r²SCAN+rVV10's value.", "zero_point_term_to_add_eV": {"r²SCAN+rVV10": -0.13}}, {"quantity": "largest rise", "definition": "Each method's own largest rise from one state to a later one, between the reactants and the products, among the states that it calculated. In r²SCAN+rVV10 it's from the path's end to the products apart.", "eV": {"r²SCAN+rVV10": 0.23, "CCSD(T) on a cluster": 0.44, "HSE06-D3(BJ)": 0.31, "rev-vdW-DF2": 0.22, "RPBE": 0.23, "ωB97M-V on a cluster": 0.47}, "agreement": "The slab's 3 methods with dispersion span 0.09 eV, or 39% of r²SCAN+rVV10's value.", "zero_point_term_to_add_eV": {"r²SCAN+rVV10": -0.02}}, {"quantity": "adsorption energy", "definition": "The energy of intermediate 1 less that of the reactants apart. It's negative where the gas binds, before it reacts. Only places near the reacting sites were searched.", "eV": {"r²SCAN+rVV10": -0.07, "CCSD(T) on a cluster": 0.0, "HSE06-D3(BJ)": -0.01, "rev-vdW-DF2": -0.08, "RPBE": 0.08, "ωB97M-V on a cluster": 0.03}, "agreement": "The slab's 3 methods with dispersion agree on the sign, and span 0.07 eV. RPBE, without dispersion, has the opposite sign to r²SCAN+rVV10.", "zero_point_term_to_add_eV": {"r²SCAN+rVV10": 0.03}}, {"quantity": "reaction energy", "definition": "The energy of the products apart less that of the reactants apart. It's negative where the step releases energy. The surface after was relaxed from this path's end, and may not be in its lowest form.", "eV": {"r²SCAN+rVV10": -0.92, "CCSD(T) on a cluster": -0.89, "HSE06-D3(BJ)": -0.85, "rev-vdW-DF2": -1.09, "RPBE": -1.52, "ωB97M-V on a cluster": -0.81}, "agreement": "The slab's 3 methods with dispersion agree on the sign, and span 0.24 eV, or 26% of r²SCAN+rVV10's value. RPBE, without dispersion, has the same sign as r²SCAN+rVV10.", "zero_point_term_to_add_eV": {"r²SCAN+rVV10": 0.13}}, {"quantity": "reaction energy before anything leaves", "definition": "The energy of the path's end less that of the reactants apart.", "eV": {"r²SCAN+rVV10": -1.15, "CCSD(T) on a cluster": -1.1, "HSE06-D3(BJ)": -1.1, "rev-vdW-DF2": -1.3, "RPBE": -1.38, "ωB97M-V on a cluster": -1.03}, "agreement": "The slab's 3 methods with dispersion agree on the sign, and span 0.20 eV, or 17% of r²SCAN+rVV10's value. RPBE, without dispersion, has the same sign as r²SCAN+rVV10.", "zero_point_term_to_add_eV": {"r²SCAN+rVV10": 0.15}}, {"quantity": "desorption energy of what leaves", "definition": "The energy of the products apart less that of the path's end. It includes the surface's relaxation afterwards, and no barrier to it was searched for.", "eV": {"r²SCAN+rVV10": 0.23, "CCSD(T) on a cluster": 0.21, "HSE06-D3(BJ)": 0.24, "rev-vdW-DF2": 0.22, "RPBE": -0.13, "ωB97M-V on a cluster": 0.23}, "agreement": "The slab's 3 methods with dispersion agree on the sign, and span 0.02 eV, or 9% of r²SCAN+rVV10's value. RPBE, without dispersion, has the opposite sign to r²SCAN+rVV10.", "zero_point_term_to_add_eV": {"r²SCAN+rVV10": -0.02}}], "rate_constants": {"about": "log₁₀ of rates in s⁻¹ over one saddle at one site, by harmonic transition-state theory. Each takes its method's energies, and r²SCAN+rVV10's quantum vibrations of the atoms that the zero-point terms cover, with those under 50 cm⁻¹ raised to that. The spread is that of the methods with dispersion. It isn't the whole error, since tunnelling, other paths, anharmonic motion and the other atoms' entropy are left out. None is given where a barrier is too low for the theory, or from a molecule that the method binds by under 3kT. They haven't been checked against measurements, and aren't rates of growth or etching.", "tables": [{"of": "From the gas over the saddle. It's for a free site and an ideal gas at 1 Torr, and holds while adsorbed molecules mostly desorb again. None is given where they would mostly fill the site.", "rates": [{"celsius": 400, "log10_per_second": {"r²SCAN+rVV10": 5.1, "CCSD(T) on a cluster": 2.5, "HSE06-D3(BJ)": 3.5, "rev-vdW-DF2": null, "RPBE": 4.0, "ωB97M-V on a cluster": 2.2}}, {"celsius": 600, "log10_per_second": {"r²SCAN+rVV10": 5.3, "CCSD(T) on a cluster": 3.3, "HSE06-D3(BJ)": 4.1, "rev-vdW-DF2": null, "RPBE": 4.5, "ωB97M-V on a cluster": 3.1}}, {"celsius": 800, "log10_per_second": {"r²SCAN+rVV10": 5.4, "CCSD(T) on a cluster": 3.8, "HSE06-D3(BJ)": 4.4, "rev-vdW-DF2": null, "RPBE": 4.8, "ωB97M-V on a cluster": 3.6}}, {"celsius": 1000, "log10_per_second": {"r²SCAN+rVV10": null, "CCSD(T) on a cluster": 4.2, "HSE06-D3(BJ)": 4.7, "rev-vdW-DF2": null, "RPBE": 5.0, "ωB97M-V on a cluster": 4.0}}]}, {"of": "Backwards from the path's end over the saddle. The molecule can desorb instead, so this doesn't rank gases by how readily they react.", "rates": [{"celsius": 400, "log10_per_second": {"r²SCAN+rVV10": 3.0, "CCSD(T) on a cluster": 0.9, "HSE06-D3(BJ)": 1.9, "rev-vdW-DF2": 2.7, "RPBE": null, "ωB97M-V on a cluster": 1.1}, "spread_in_decades": 2.1}]}]}, "notes": ["Where two minima follow each other on the path, the saddle between them wasn't located. They can differ in conformation or in bonding."], "states": {"about": "All of these are r²SCAN+rVV10's, unless a key names another method. An atom's number is its place in the cell, and a bonded neighbour is any atom within about 1.3 times the sum of the covalent radii, which at a saddle can be a mere contact. Energies count from the surface before the step, with any arriving gas far away. An imaginary wavenumber is from DFT's curvature along a direction that the optimiser's model gave, so its size is a lower limit. Stiff vibrations are the harmonic ones above 1300 cm⁻¹, of the atoms around the reacting bonds alone. Bader's charges are left out where their basins were doubtful, and on a slab with covalent bonds between like atoms, where their signs can mislead. Löwdin's are on another scale, and are too positive by the electrons that their orbitals miss, as their mean shows. Atoms' moments are Hirshfeld's. A slab's gap and edges are those of the whole thin slab at its k-points, surface states and underside included, so they aren't the material's own. Those points omit Γ, so they can overstate even the slab's gap, and serve only to compare states. Where a molecule has no bound empty level, its LUMO is a state of its box. The dipole is the whole cell's, and is positive where its positive end is on top.", "in_order": [{"state": "the surface before the step", "is": "a minimum", "lengths_Å": {"Si5–Cl83": 2.05}, "bonded_neighbours_Å": {"Si5": "Cl83 2.05, Si3 2.32, Si2 2.32, Si17 2.34", "Cl83": "Si5 2.05"}, "loewdin_charges_e": {"Si5": 0.34, "Cl83": -0.18, "mean of all atoms": 0.05}, "gap_eV": {"r²SCAN+rVV10": 2.05, "HSE06-D3(BJ)": 2.49}, "band_edges_from_the_vacuum_eV": {"r²SCAN+rVV10": {"highest_filled": -6.44, "lowest_empty": -4.39}, "HSE06-D3(BJ)": {"highest_filled": -6.77, "lowest_empty": -4.28}}, "dipole_e_Å": -0.85}, {"state": "the arriving gas", "is": "an atom of H", "bonded_neighbours_Å": {"H85": "none"}, "loewdin_charges_e": {"H85": 0.0, "mean of all atoms": 0.0}, "moments_muB": {"molecule": 1.0, "H85": 1.0}}, {"state": "the path's start", "is": "a minimum", "energy_eV": -0.06, "lengths_Å": {"H85–Cl83": 3.02, "Si5–Cl83": 2.05}}, {"state": "intermediate 1", "is": "a minimum", "energy_eV": -0.07, "lengths_Å": {"H85–Cl83": 3.19, "Si5–Cl83": 2.06}, "bonded_neighbours_Å": {"Si5": "Cl83 2.06, Si2 2.32, Si3 2.32, Si17 2.35", "Cl83": "Si5 2.06", "H85": "none"}, "loewdin_charges_e": {"Si5": 0.34, "Cl83": -0.17, "H85": -0.01, "mean of all atoms": 0.05}, "moments_muB": {"cell": 1.0, "H85": 0.92}, "gap_eV": {"r²SCAN+rVV10": 2.05, "HSE06-D3(BJ)": 2.49}, "dipole_e_Å": -0.87}, {"state": "the saddle", "is": "a saddle", "energy_eV": 0.09, "lengths_Å": {"H85–Cl83": 1.79, "Si5–Cl83": 2.16}, "angles_deg": {"Si5–Cl83–H85": 150}, "imaginary_wavenumber_per_cm": 629, "bonded_neighbours_Å": {"Si5": "Cl83 2.16, Si3 2.32, Si2 2.32, Si17 2.36", "Cl83": "Si5 2.16", "H85": "none"}, "loewdin_charges_e": {"Si5": 0.25, "Cl83": -0.12, "H85": 0.03, "mean of all atoms": 0.05}, "moments_muB": {"cell": 1.0, "H85": 0.6, "Si5": 0.14, "Cl83": 0.14}, "gap_eV": {"r²SCAN+rVV10": 1.8, "HSE06-D3(BJ)": 2.22}, "dipole_e_Å": -0.84}, {"state": "the path's end", "is": "a minimum", "energy_eV": -1.15, "lengths_Å": {"H85–Cl83": 1.28, "Si5–Cl83": 3.78}, "stiff_vibrations_per_cm": [2903], "bonded_neighbours_Å": {"Si5": "Si17 2.30, Si2 2.31, Si3 2.31", "Cl83": "H85 1.28", "H85": "Cl83 1.28"}, "loewdin_charges_e": {"Si5": 0.04, "Cl83": -0.18, "H85": 0.26, "mean of all atoms": 0.05}, "moments_muB": {"cell": 1.0, "Si5": 0.54}, "gap_eV": {"r²SCAN+rVV10": 1.16, "HSE06-D3(BJ)": 1.51}, "dipole_e_Å": -0.87}, {"state": "the surface after the step", "is": "a minimum", "bonded_neighbours_Å": {"Si5": "Si17 2.30, Si3 2.31, Si2 2.31"}, "loewdin_charges_e": {"Si5": 0.05, "mean of all atoms": 0.05}, "moments_muB": {"cell": 1.0, "Si5": 0.56}, "gap_eV": {"r²SCAN+rVV10": 1.18, "HSE06-D3(BJ)": 1.53}, "band_edges_from_the_vacuum_eV": {"r²SCAN+rVV10": {"highest_filled": -6.01, "lowest_empty": -4.83}, "HSE06-D3(BJ)": {"highest_filled": -6.29, "lowest_empty": -4.76}}, "dipole_e_Å": -0.81}, {"state": "the leaving gas", "is": "a molecule of HCl", "lengths_Å": {"H85–Cl83": 1.28}, "stiff_vibrations_per_cm": [2972], "bonded_neighbours_Å": {"Cl83": "H85 1.28", "H85": "Cl83 1.28"}, "loewdin_charges_e": {"Cl83": -0.19, "H85": 0.28, "mean of all atoms": 0.05}, "homo_lumo_gap_eV": {"r²SCAN+rVV10": 7.77, "HSE06-D3(BJ)": 8.29}}]}, "structures": {"about": "Positions in Å of the reacting groups and the atoms that hold them, with the vacuum along +z. The slab is periodic in its plane, so two bonded atoms may be printed a cell apart. The minima and saddles are r²SCAN+rVV10's.", "the path's start": "Si2 3.84 1.37 14.78; Si3 7.69 1.38 14.79; Si5 5.76 2.67 14.84; Si17 5.77 4.09 12.97; Cl83 5.75 3.34 16.78; H85 7.85 3.14 18.95", "the saddle": "Si2 3.85 1.38 14.78; Si3 7.68 1.38 14.78; Si5 5.76 2.69 14.88; Si17 5.77 4.08 12.98; Cl83 5.77 3.14 16.99; H85 5.74 2.59 18.70", "the path's end": "Si2 3.90 1.47 14.84; Si3 7.63 1.47 14.85; Si5 5.77 2.83 14.78; Si17 5.76 4.09 12.86; Cl83 5.76 3.22 18.54; H85 5.73 1.99 18.16"}, "run_times": ["relaxations with the learned potential PET-MAD and D3(BJ) (84 atoms): 43 s on 8 vCPUs (AMD EPYC).", "search for the step's paths with the learned potential PET-MAD and D3(BJ), 2 runs (85 atoms): 808 to 1,524 s each on 16 vCPUs (AMD EPYC).", "search for the lowest product with the learned potential PET-MAD and D3(BJ) (85 atoms): 86 s on 16 vCPUs (AMD EPYC).", "r²SCAN+rVV10 relaxation in our DFT code, with the learned potential PET-MAD choosing the steps, 4 runs (83 to 84 atoms): 28 to 127 s each on 16 vCPUs (AMD EPYC).", "r²SCAN+rVV10 single point in our DFT code, with a search for lower electronic states, 8 runs (83 to 85 atoms): 44 to 119 s each on 16 vCPUs (AMD EPYC).", "r²SCAN+rVV10 relaxation of a molecule in our DFT code, with the learned potential PET-MAD choosing the steps, 3 runs (1 to 2 atoms): 12 to 35 s each on 8 vCPUs (AMD EPYC).", "r²SCAN+rVV10 single point of a molecule in our DFT code, with a search for lower electronic states, 3 runs (1 to 2 atoms): 11 to 34 s each on 8 vCPUs (AMD EPYC).", "rev-vdW-DF2 single point of a molecule in our DFT code, with a search for lower electronic states, 3 runs (1 to 2 atoms): 9 to 11 s each on 8 vCPUs (AMD EPYC).", "RPBE single point of a molecule in our DFT code, with a search for lower electronic states, 3 runs (1 to 2 atoms): 5 to 7 s each on 8 vCPUs (AMD EPYC).", "HSE06-D3(BJ) single point of a molecule in our DFT code, with a search for lower electronic states, 3 runs (1 to 2 atoms): 8 to 10 s each on 8 vCPUs (AMD EPYC).", "rev-vdW-DF2 single point in our DFT code, with a search for lower electronic states, 3 runs (83 to 84 atoms): 31 to 47 s each on 16 vCPUs (AMD EPYC).", "RPBE single point in our DFT code, with a search for lower electronic states, 3 runs (83 to 84 atoms): 24 to 42 s each on 16 vCPUs (AMD EPYC).", "HSE06-D3(BJ) single point in our DFT code, with a search for lower electronic states, 3 runs (83 to 84 atoms): 16 to 22 s each on one H200.", "r²SCAN+rVV10 force constants by finite differences in our DFT code, 7 runs (83 to 85 atoms): 145 to 525 s each on 16 vCPUs (AMD EPYC).", "r²SCAN+rVV10 force constants by finite differences in our DFT code, 3 runs (1 to 2 atoms): 20 to 24 s each on 8 vCPUs (AMD EPYC).", "r²SCAN+rVV10 search for saddles and their ends in our DFT code, with the learned potential PET-MAD choosing the steps (85 atoms): 2,109 s on 16 vCPUs (AMD EPYC).", "rev-vdW-DF2 single points on 4 structures in our DFT code, with a search for lower electronic states (85 atoms): 235 s on 16 vCPUs (AMD EPYC).", "RPBE single points on 4 structures in our DFT code, with a search for lower electronic states (85 atoms): 163 s on 16 vCPUs (AMD EPYC).", "HSE06-D3(BJ) single points on 4 structures in our DFT code, with a search for lower electronic states (85 atoms): 54 s on one H200.", "single points of a molecule or a capped cluster in HSE06-D3(BJ), ωB97M-V, r²SCAN+rVV10, in a triple-zeta basis, in our DFT code, 7 runs (1 to 15 atoms): 3 to 12 s each on 8 vCPUs (AMD EPYC).", "CCSD(T) of a molecule or a capped cluster in a triple-zeta basis, with MP2 in a quadruple-zeta one, in our DFT code, 7 runs (1 to 15 atoms): 2 to 169 s each on 8 vCPUs (AMD EPYC)."]}